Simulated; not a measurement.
{"formula": "AgAlSe2", "space_group": "R-3m", "property": "surface energy and band edges", "of": {"face": "(0 1 -1 5)", "termination": "half a plane of Ag, with Se at 1.22 Å beneath it as cut"}, "method": {"name": "r²SCAN on a slab, with HSE06 for the band edges that are marked so", "program": "dft", "known_error": "In our tests on ten faces, ionisation energies were on average 0.4 eV off in HSE06 and 0.8 in r²SCAN, and up to 1.1 and 1.7 too low (MgO), and seven faces' affinities 0.3 and 0.4 eV off on average, and up to 0.9 and 1.2; the surface energy is untested."}, "notes": ["The band edges are the crystal's own, and leave out the face's states in the gap.", "The cut leaves half of one plane on each side, and a face that ends in a whole plane can have very different values.", "The cut breaks 5.7 Al–Se (2.55 Å) and 2.9 Ag–Se (2.47 Å) bonds per nm², for the two new faces together.", "The slab is bare and stoichiometric. A learned potential (PET-OMat) chose its cut and starting positions, from which r²SCAN relaxed it, with its middle held. A reconstruction may have been missed.", "The remaining notes are on the crystal's structure and ground state.", "r²SCAN puts Cu's and Ag's filled d levels too high, so such a compound's gap is typically 0.6 to 1.1 eV too narrow, and can close."], "caution": "Some of these results are doubtful; see the notes after them.", "values": {"surface_energy_J_per_m2": 0.35, "ionisation_energy_eV": 5.91, "electron_affinity_eV": 4.56, "ionisation_energy_hse06_eV": 6.19, "electron_affinity_hse06_eV": 4.41, "gap_at_face_eV": 1.23, "filled_surface_states_above_valence_top_eV": 0.12, "tensile_surface_stress_averaged_over_directions_N_per_m": 0.9, "outer_atoms_move_out_from_slab_middle_A": {"Ag": -1.54}}, "structure": {"cell": {"a": 3.737, "c": 22.996}, "sites": [["Ag", "3a", 0, 0, 0], ["Al", "3b", 0, 0, 0.5], ["Se", "6c", 0, 0, 0.1075]], "relaxed_in": "r²SCAN", "starting_structure": "a calculated one from the Alexandria database", "slab": {"atoms": 64, "thickness_A": 21.2, "surface_cell": {"a": 7.47, "b": 9.56, "gamma": 78.7}}}, "ground_state": {"method": "r²SCAN", "program": "dft", "energy_above_hull_meV_per_atom": 104, "magnetic_order": "none"}, "notes_on_the_results": {"notes": ["Relaxing moves Ag atoms by up to 1.6 Å, so the values are of a face that has rearranged, and may no longer end as it was cut.", "The remaining notes are on the crystal's structure and ground state.", "The crystal lies 104 meV per atom above another structure of this formula, a measured one (COD 1509160) in space group I-42d."]}, "run_times": {"this_property": ["The learned potential PET-OMat, first guess at the structure, which DFT may not use (4 atoms): 14 s on 4 vCPUs (AMD EPYC).", "The learned potential PET-OMat, screening and relaxations of candidate slabs, 3 runs (at most 128 atoms): from 72 s (1 face) to 5.4 min (12 faces) on 16 vCPUs (AMD EPYC), summing to 8.5 min.", "r²SCAN relaxation in a fixed cell, 5 runs (cell with vacuum): from 20 s (20 atoms, 15 k-points, 8 steps) to 2.6 min (80 atoms, 6 k-points, 9 steps) on 16 vCPUs (Intel Xeon), summing to 7.9 min.", "r²SCAN single point, 4 runs: from 14 s (4 atoms, 144 k-points) to 56 s (20 atoms, 18 k-points, cell with vacuum) on 4 vCPUs (Intel Xeon), summing to 1.9 min.", "r²SCAN single point, 6 runs (cell with vacuum): from 16 s (48 atoms, 4 k-points) to 85 s (80 atoms, 6 k-points) on 16 vCPUs (Intel Xeon), summing to 3.9 min.", "r²SCAN single point with band energies, 2 runs (bands at 17 k-points, cell with vacuum): 2.0 min (64 atoms, 9 k-points) and 4.7 min (80 atoms, 6 k-points) on 16 vCPUs (Intel Xeon).", "r²SCAN single point with band energies, 2 runs (4 atoms, bands at 1 k-point): 7 s (100 k-points) and 8 s (196 k-points) on 4 vCPUs (Intel Xeon).", "HSE06 single point with band energies (4 atoms, 196 k-points, bands at 5 k-points): 16 s on 16 vCPUs (AMD EPYC).", "HSE06 single point, 2 runs (cell with vacuum): 58 s (56 atoms, 2 k-points) and 3.3 min (48 atoms, 4 k-points) on 16 vCPUs.", "Together these used 8.6 vCPU-hours.", "These runs were for 3 cuts of its faces together."]}}